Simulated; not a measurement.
{"formula": "LiTl2MnI6", "space_group": "P-1", "property": "magnetic ordering temperature, exchange couplings and magnons", "method": {"name": "r²SCAN linear response, with a classical Monte Carlo", "program": "The DFT code and UppASD 6.0.2"}, "notes": ["These values belong to the calculated collinear order, which may well not be the real one, and another order would have others.", "The spins are turned slightly, with all the electrons free to relax, and the energy is mapped on E = −Σ J e·e over pairs of unit vectors, so a positive J favours parallel spins.", "The response leaves out the U with which the crystal was relaxed.", "The Curie–Weiss temperature is much rougher than an ordering temperature, and can have the wrong sign where couplings compete.", "A coupling's neighbours are the number of such pairs that an atom of its first site has, on average.", "The values leave out spin–orbit coupling.", "The remaining notes are on the crystal's structure and ground state.", "r²SCAN+U+rVV10 can choose the wrong magnetic order, or give one to a crystal that really has none."], "caution": "Some of these results are doubtful; see the notes after them.", "structure": {"cell": {"a": 7.504, "b": 7.77, "c": 8.126, "alpha": 62.77, "beta": 62.6, "gamma": 62.35}, "sites": [["Li", "1a", 0, 0, 0], ["Tl", "2i", 0.2614, 0.2251, 0.2675], ["Mn", "1h", 0.5, 0.5, 0.5], ["I", "2i", 0.1763, 0.3315, 0.6984], ["I", "2i", 0.2427, 0.8057, 0.6795], ["I", "2i", 0.3328, 0.7626, 0.1661]], "relaxed_in": "r²SCAN+U+rVV10 (U = 1.7 eV on Mn)", "starting_structure": "a calculated one from the Alexandria database"}, "values": {"curie_temperature_K": 44, "mean_field_temperature_K": 56, "curie_weiss_temperature_K": 56, "model_keeps_the_order": true, "magnon_bandwidth_meV": 13, "mean_spins_with_what_they_induce_μB": {"Mn": 4.0}, "chief_couplings": [{"pair": "Mn–Mn", "distance_Å": 7.5, "neighbours": 2, "J_meV": 0.81}, {"pair": "Mn–Mn", "distance_Å": 7.77, "neighbours": 2, "J_meV": 3.56}, {"pair": "Mn–Mn", "distance_Å": 7.91, "neighbours": 2, "J_meV": 0.4}, {"pair": "Mn–Mn", "distance_Å": 8.13, "neighbours": 2, "J_meV": 1.12}, {"pair": "Mn–Mn", "distance_Å": 8.13, "neighbours": 2, "J_meV": 0.08}, {"pair": "Mn–Mn", "distance_Å": 11.27, "neighbours": 2, "J_meV": 0.2}, {"pair": "Mn–Mn", "distance_Å": 13.38, "neighbours": 2, "J_meV": 0.29}]}, "ground_state": {"method": "r²SCAN+U+rVV10", "program": "dft", "energy_above_hull_meV_per_atom": 92, "magnetic_order": "ferromagnetic", "kind_of_order_is_decided_in_this_method": false}, "notes_on_the_results": {"notes": ["An oxide or a halide without a gap is often a false metal, whose couplings can be far from the real crystal's.", "In this calculation it is a metal.", "All of one atom's couplings add up to: Mn +14.5 meV. The model fades them out between 12 and 24 Å, and each sum is of the faded ones, though the chief couplings are given whole.", "In the model this order is stable against every small turn, so no spiral, canting or other order lies lower.", "The magnons are from linear spin-wave theory without anisotropy, and the stiffness D of ħω = Dq² is 92 meV Å², the geometric mean of three principal values that run from 70 to 150. That is an exchange stiffness A of 0.42 pJ/m. But the long waves depend too much on distant couplings for that to be given as a value. The higher magnons would be broadened by the electrons' spin flips.", "The response is on a k-mesh of 294 points, with a smearing of 0.1 eV. The DFT code warned that this smearing is too wide for a gap on that mesh, so the couplings may be far from those at 0 K.", "A metal's distant couplings converge slowly. In our test on 142 metals of up to 16 atoms, by the force theorem, a k-mesh 1.5 times as fine, with the couplings faded out by 36 Å, changed the mean-field temperature by a median 1%. It changed those stiffnesses and magnon speeds that we would give as values by a median 3%, and one in ten by over 14%, and it reversed the order's stability against small turns in 9 of the metals.", "The remaining notes are on the crystal's structure and ground state.", "The crystal's relaxation began in space group P1 with 10 atoms in the primitive cell, and ended within 0.03 Å of the higher symmetry of space group P-1.", "Started from a learned potential's guess instead, DFT relaxes the crystal into another form, with space group C2/c and 35.24 Å³ per atom, which is 7 meV per atom lower, and which the energy above the hull doesn't count.", "The magnetic order is undecided, since the lowest states are too close to rank with confidence.", "The crystal comes out as a metal with its U, which suits insulators: a U favours moments, and an order of charges or orbitals that would open a gap can be missed."]}, "run_times": {"this_property": ["r²SCAN single point (10 atoms, 48 k-points, spin-polarised, light settings): 14 s on 16 vCPUs (AMD EPYC).", "r²SCAN single point with exchange couplings (10 atoms, 294 k-points, spin-polarised): 8.7 min on 16 vCPUs (Intel Xeon).", "UppASD, classical Heisenberg Monte Carlo temperature scan with the model's ground state and spin waves (1 spin and 81 couplings per cell, supercells of some thousands of spins): 1.8 min on 2 vCPUs (AMD EPYC).", "Together these used 2.5 vCPU-hours."]}}